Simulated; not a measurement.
{"subject": "Diffusion of one Pt adatom on Cu(110) under 1.5% of biaxial compression", "series": ["Adatoms on Cu(110) under 1.5% of biaxial compression, in which the adatom changes", "Pt adatoms on Cu(110), under strain, in which the biaxial strain changes"], "substrate": "The cell has Cu₈₄ and one adatom, in 9.92 × 10.52 Å at 90°, and is 23.1 Å high. It was cut from the fcc crystal (a = 3.561 Å in r²SCAN+rVV10), with close-packed rows along x, and its lowest 36 atoms are held. The clean slab was relaxed in each semilocal method, also from one random shake, which found nothing lower by over 0.02 eV. No other reconstruction was tried, whatever the real face does.", "method": {"r²SCAN+rVV10": "Plane-wave PAW in the DFT code, with a cutoff of 570 eV (the middle of a smooth one), 3 × 3 k-points centred on Γ, Gaussian smearing of 0.15 eV extrapolated to zero, and a dipole correction. Sites and saddles were run without spin, unless a test of each found a lower magnetic state. Each site and saddle is converged to 0.03 eV/Å on DFT's own forces, and each saddle's DFT curvature along its path is negative or nearly zero, unless a doubt says otherwise. Forces had an SCF tolerance of 1e-6 eV an atom, which is looser than the default. Each energy had the default, and the program's search for lower electronic states.", "PBEsol": "Converged in the same way at its own lattice constant (+0.1%), with a cutoff of 420 eV. Its points began at r²SCAN+rVV10's, and it had no search of its own for other sites or paths.", "RPBE": "Converged in the same way at its own lattice constant (+3.2%), with a cutoff of 420 eV. Its points began at r²SCAN+rVV10's, and it had no search of its own for other sites or paths.", "search": "The learned potential PET-MAD-S v1.6.0, corrected to this case's 17 r²SCAN+rVV10 points, proposed the structures. From 6 unlike places it found 1 site and traced 2 paths between sites, and 2 exchanges with one surface atom, of which DFT followed the lowest if it came within about 0.6 eV of the hops. Every energy here is DFT's, but which sites a saddle joins, and the stability of each point in other directions, rest on that corrected potential.", "left_out": "The energies have no zero-point or thermal part, and no spin–orbit coupling. The cell is neutral, and the surface has no defects but those named."}, "known_errors": ["No measurement on a strained, capped, alloyed or partly covered metal was compared. Against 87 measured barriers on flat faces, mostly of metals, r²SCAN+rVV10's median error is 26% (0.08 eV), more often too high than too low, which misses our mark of 20%. Between cases that share an adatom or a substrate and differ by over 0.1 eV, it has the right order in 169 of 186 pairs, with a mean error of 47% of the mean difference. The measurements have errors too, and those of different laboratories sometimes differ severalfold. On the 67 that all three have, the median errors are 25% in r²SCAN+rVV10, 26% in PBEsol and 19% in RPBE.", "Against 26 measured adsorption energies of metal atoms, nearly all on metals, r²SCAN+rVV10's median error is 26% (0.53 eV; always guessing the measured median gives 15%), and it binds too strongly in 21. That misses our mark of 10%.", "A harder search from other starts, begun on another potential, was made for 24 random cases of this sort. It changed none of 31 barriers by over 0.03 eV, and 2 more had a value in only one of the searches. Rearranged structures are only met by chance, and it met one over 0.1 eV below the usual search's lowest in 1 of those cases. In one its lowest site was 1.6 eV (20%) higher.", "In 15 random cases on flat metals, two more layers with a finer k-mesh and more vacuum changed barriers by a mean of 0.01 eV (2% of their mean size) and at most 0.03 eV, and adsorption energies by a mean of 0.04 eV (1% or less of their mean size) and at most 0.14 eV. In 1 case the larger cell gave no barrier. In one more the two cells' lowest sites were unlike structures, 2.8 eV apart.", "In 11 random cases on flat metals, a wider cell changed barriers by a mean of 0.01 eV (3% of their mean size) and at most 0.07 eV, and adsorption energies by a mean of 0.04 eV (1% of their mean size) and at most 0.11 eV. In one more the two cells' lowest sites were unlike structures, 1.1 eV apart."], "meanings": "An adsorption energy is from the clean slab and the free atom, and is negative where the atom binds. A barrier for hopping is the highest saddle on the lowest route that was found from the adatom's lowest site to a copy of it, less that site's energy. A structure counts as rearranged, and not as a site, if an atom of the slab has left its place, or if the adatom lies over 2 Å below where it would touch the slab from above (by covalent radii). In an exchange the adatom takes a surface atom's place, and that atom becomes the adatom. Its barrier also counts from the lowest site.", "energies_eV": {"barrier for hopping, in the easiest direction": {"r²SCAN+rVV10": 0.502, "PBEsol": 0.511, "RPBE": 0.453}, "barrier for hopping, in any other direction": {"r²SCAN+rVV10": 2.127, "PBEsol": 2.132, "RPBE": 1.739}, "barrier for exchange with a surface atom": {"r²SCAN+rVV10": 0.246, "PBEsol": 0.257, "RPBE": 0.23}, "adsorption energy": {"r²SCAN+rVV10": -5.831, "PBEsol": -6.03, "RPBE": -4.746}}, "agreement_between_methods": ["The barrier for hopping spans 0.058 eV among these 3 methods, or 12% of their mean size.", "The adsorption energy spans 1.284 eV among these 3 methods, or 23% of their mean size.", "Of the easiest hop and exchange, exchange is lower in r²SCAN+rVV10, PBEsol and RPBE.", "They agree on the sign of each energy that more than one of them gives."], "rates_per_second": {"about": "At 25, 100, 250 and 400 °C, for crossing one copy of that saddle from the site that its barrier counts from, by transition-state theory with no tunnelling or recrossing. Every method takes r²SCAN+rVV10's prefactors, which treat the adatom alone, on a held slab, as a quantum harmonic oscillator. The prefactors haven't been checked against measurements, and an error of 0.1 eV in a barrier changes a rate 49-fold at 25 °C and 5.6-fold at 400 °C.", "hopping, in the easiest direction": {"prefactor": "1.9e12, 1.9e12, 1.9e12, 1.9e12 (from vibrations of 2.2, 3.4 and 3.8 THz at the site, and 3.7 and 4.0 THz across the saddle)", "r²SCAN+rVV10": "6.2e3, 3.1e5, 2.7e7, 3.3e8", "PBEsol": "4.3e3, 2.4e5, 2.2e7, 2.8e8", "RPBE": "4.1e4, 1.4e6, 8.1e7, 7.6e8", "fastest_over_slowest": "9.6, 6.1, 3.6, 2.7"}, "hopping, in any other direction": {"prefactor": "2.4e12, 2.4e12, 2.4e12, 2.4e12 (from vibrations of 2.2, 3.4 and 3.8 THz at the site, and 2.7 and 4.3 THz across the saddle)", "r²SCAN+rVV10": "2.6e-24, 4.5e-17, 7.7e-9, 2.8e-4", "PBEsol": "2.2e-24, 3.8e-17, 6.9e-9, 2.6e-4", "RPBE": "9.6e-18, 7.7e-12, 4.2e-5, 2.3e-1", "fastest_over_slowest": "4.4e6, 2.0e5, 6.1e3, 8.8e2"}, "exchange with a surface atom": {"prefactor": "1.9e12, 1.9e12, 1.9e12, 1.9e12 (assumed to be that for hopping in the easiest direction, so these rates may be tenfold off or more)", "r²SCAN+rVV10": "1.3e8, 9.0e8, 8.0e9, 2.7e10", "PBEsol": "8.5e7, 6.4e8, 6.3e9, 2.2e10", "RPBE": "2.4e8, 1.5e9, 1.1e10, 3.6e10", "fastest_over_slowest": "2.9, 2.3, 1.8, 1.6"}}, "routes_in_r²SCAN+rVV10": {"barrier for hopping, in the easiest direction": "The route runs along the close-packed rows. On the corrected potential the route has 1 move, of 2.5 Å, and advances by (-2.5, 0.0) Å.", "barrier for hopping, in any other direction": "The route runs across the close-packed rows. On the corrected potential the route has 1 move, of 3.5 Å, and advances by (0.0, -3.5) Å.", "barrier for exchange with a surface atom": "On the corrected potential the Cu atom that is pushed out ends 4.4 Å from where the adatom was, across the close-packed rows."}, "sites_and_saddles_in_r²SCAN+rVV10": {"lowest site": {"place": "a hollow of the trough", "nearest_neighbours_A": "1 Cu at 2.47, 4 Cu at 2.49", "height_over_the_clean_slab's_outermost_atom_A": 1.24, "most_displaced_atom_of_the_slab": "Cu, by 0.07 Å", "adatom's_Bader_charge_e": -0.59, "adatom's_Hirshfeld_moment_muB": 0.0, "change_in_the_work_function_eV": 0.11, "atoms_around_the_adatom_A": "Pt 0.00 0.00 0.00; Cu 0.00 0.00 -2.47; Cu -1.25 1.80 -1.19; Cu -1.25 -1.80 -1.19; Cu 1.26 1.80 -1.19; Cu 1.26 -1.80 -1.19; Cu -2.48 0.00 -2.39; Cu 2.49 0.00 -2.39"}, "saddle of the hop in the easiest direction": {"energy_over_the_lowest_site_eV": 0.502, "place": "a long bridge, in the trough", "nearest_neighbours_A": "2 Cu at 2.37, 2 Cu at 2.57", "height_over_the_clean_slab's_outermost_atom_A": 1.16, "most_displaced_atom_of_the_slab": "Cu, by 0.33 Å", "adatom's_Bader_charge_e": -0.59, "adatom's_Hirshfeld_moment_muB": 0.0, "change_in_the_work_function_eV": 0.09, "adatom's_rough_share_of_the_motion_along_the_path": 0.82, "atoms_around_the_adatom_A": "Pt 0.00 0.00 0.00; Cu 0.00 -2.08 -1.15; Cu 0.00 2.08 -1.15; Cu 1.21 0.00 -2.27; Cu -1.21 0.00 -2.27; Cu 2.43 1.75 -1.09; Cu 2.43 -1.75 -1.09; Cu -2.43 1.75 -1.09; Cu -2.43 -1.75 -1.09; Cu 0.00 1.77 -3.63; Cu 0.00 -1.77 -3.63"}, "saddle of the hop in another direction": {"energy_over_the_lowest_site_eV": 2.127, "place": "a short bridge, on a row", "nearest_neighbours_A": "2 Cu at 2.33", "height_over_the_clean_slab's_outermost_atom_A": 1.94, "most_displaced_atom_of_the_slab": "Cu, by 0.09 Å", "adatom's_Bader_charge_e": -0.51, "adatom's_Hirshfeld_moment_muB": 0.0, "change_in_the_work_function_eV": 0.25, "adatom's_rough_share_of_the_motion_along_the_path": 0.95, "atoms_around_the_adatom_A": "Pt 0.00 0.00 0.00; Cu 1.33 0.00 -1.92; Cu -1.33 0.00 -1.92; Cu 0.00 -1.74 -3.09; Cu 0.00 1.74 -3.09; Cu -1.24 -3.49 -1.91; Cu 1.24 -3.49 -1.91; Cu -1.24 3.49 -1.91; Cu 1.24 3.49 -1.91; Cu -3.74 0.00 -1.93; Cu 3.74 0.00 -1.93"}, "saddle of the exchange": {"energy_over_the_lowest_site_eV": 0.246, "nearest_neighbours_A": "1 Cu at 2.42, 2 Cu at 2.45, 1 Cu at 2.52, 1 Cu at 2.68, 1 Cu at 2.76", "height_over_the_clean_slab's_outermost_atom_A": 0.99, "most_displaced_atom_of_the_slab": "Cu, by 0.93 Å, with its neighbours 1 Cu at 2.35, 1 Cu at 2.38, 1 Pt at 2.45, 1 Cu at 2.52, 1 Cu at 2.62, 1 Cu at 2.67 Å", "adatom's_Bader_charge_e": -0.63, "adatom's_Hirshfeld_moment_muB": 0.0, "change_in_the_work_function_eV": 0.15, "adatom's_rough_share_of_the_motion_along_the_path": 0.35, "atoms_around_the_adatom_A": "Pt 0.00 0.00 0.00; Cu 0.64 0.24 -2.31; Cu -0.67 2.16 -0.94; Cu -0.66 -2.31 -0.50; Cu 1.79 -1.51 -0.94; Cu -1.78 0.19 -2.00; Cu 1.79 1.89 -0.90; Cu -3.04 -1.60 -0.92; Cu 3.12 0.22 -2.16; Cu -3.11 2.02 -0.96; Cu -0.61 -1.53 -3.45; Cu 0.65 -3.29 -2.23; Cu -0.62 2.02 -3.45"}, "end of the exchange": {"nearest_neighbours_A": "2 Cu at 2.50, 4 Cu at 2.53, 1 Cu at 2.57, 1 Cu at 2.61", "height_over_the_clean_slab's_outermost_atom_A": 0.13, "most_displaced_atom_of_the_slab": "Cu, by 2.53 Å, with its neighbours 1 Cu at 2.38, 1 Cu at 2.40, 1 Cu at 2.45, 1 Cu at 2.46, 1 Pt at 2.50 Å", "place": "in the place of the atom that it pushed out", "adatom's_Bader_charge_e": -0.66, "adatom's_Hirshfeld_moment_muB": 0.0, "change_in_the_work_function_eV": 0.05, "atoms_around_the_adatom_A": "Pt 0.00 0.00 0.00; Cu -1.36 -1.82 1.04; Cu 2.50 -0.01 -0.09; Cu 1.25 1.76 -1.31; Cu -1.26 1.76 -1.31; Cu -2.53 0.03 -0.06; Cu 1.25 -1.80 -1.28; Cu -1.26 -1.80 -1.34; Cu 0.00 -0.02 -2.61; Cu -0.01 3.49 -0.12; Cu -0.02 -3.56 -0.07; Cu 2.48 -0.02 -2.59; Cu -2.50 -0.02 -2.60"}}, "clean_surface": {"work_function_eV": {"r²SCAN+rVV10": 4.38, "PBEsol": 4.43, "RPBE": 4.14}, "top_layer's_d_band_centre_from_the_Fermi_level_eV": {"r²SCAN+rVV10": {"Cu": -2.48}}}, "free_atom": {"moment_muB": {"r²SCAN+rVV10": 2.0, "PBEsol": 2.0, "RPBE": 2.0}, "has_fractional_occupations_in": ["PBEsol"]}, "run_times": ["r²SCAN+rVV10 relaxation of a bulk metal in the DFT code (1 atoms): 8 s on 8 vCPUs (AMD EPYC).", "r²SCAN+rVV10 relaxation of a clean slab (84 atoms): 403 s on 16 vCPUs (AMD EPYC).", "search for sites and paths on the learned potential PET-MAD-S v1.6.0 (85 atoms): 233 s on 8 vCPUs (AMD EPYC).", "r²SCAN+rVV10 single points that steer the search in the DFT code, 4 runs (85 atoms): 14 to 20 s each on one H100.", "search for sites and paths on the learned potential PET-MAD-S v1.6.0, corrected to the DFT points so far, 2 runs (85 atoms): 241 to 265 s each on 8 vCPUs (Intel Xeon).", "r²SCAN+rVV10 points that settle a minimum, and its search for lower states, in the DFT code, 2 runs (85 atoms): 48 to 70 s each on one H100.", "r²SCAN+rVV10 points that settle a saddle, and its search for lower states, in the DFT code, 4 runs (85 atoms): 49 to 61 s each on one H100.", "r²SCAN+rVV10 single point of a clean slab, with the search for lower states, in the DFT code (84 atoms): 810 s on 16 vCPUs (AMD EPYC).", "r²SCAN+rVV10 states of a free atom in the DFT code (1 atoms): 323 s on 8 vCPUs (AMD EPYC).", "r²SCAN+rVV10 single points for the adatom's vibrations in the DFT code, 3 runs (85 atoms): 27 to 30 s each on one H100.", "PBEsol relaxation of a bulk metal in the DFT code (1 atoms): 7 s on 8 vCPUs (AMD EPYC).", "PBEsol relaxation of a clean slab, 2 runs (84 atoms): 37 to 321 s each on 16 vCPUs (AMD EPYC).", "PBEsol single point of a clean slab, with the search for lower states, in the DFT code (84 atoms): 442 s on 16 vCPUs (Intel Xeon).", "PBEsol states of a free atom in the DFT code (1 atoms): 16 s on 8 vCPUs (AMD EPYC).", "PBEsol points that settle a minimum, and its search for lower states, in the DFT code (85 atoms): 41 s on one H100.", "PBEsol points that settle a saddle, and its search for lower states, in the DFT code, 4 runs (85 atoms): 31 to 36 s each on one H100.", "RPBE relaxation of a bulk metal in the DFT code (1 atoms): 6 s on 8 vCPUs (AMD EPYC).", "RPBE relaxation of a clean slab, 2 runs (84 atoms): 31 to 713 s each on 16 vCPUs (AMD EPYC, Intel Xeon).", "RPBE single point of a clean slab, with the search for lower states, in the DFT code (84 atoms): 441 s on 16 vCPUs (Intel Xeon).", "RPBE states of a free atom in the DFT code (1 atoms): 24 s on 8 vCPUs (AMD EPYC).", "RPBE points that settle a minimum, and its search for lower states, in the DFT code (85 atoms): 34 s on one H100.", "RPBE points that settle a saddle, and its search for lower states, in the DFT code, 4 runs (85 atoms): 37 to 47 s each on one H100."]}